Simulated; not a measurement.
{"material": "amorphous SiO₂/largely crystalline HfO₂ with an oxide layer of 75% Th and 25% Ge", "family": "dipole layers between amorphous silica and largely crystalline hafnia", "design": {"dopant": "Ge", "codopant": "Th", "share": 75}, "added_cations_1e14_per_cm2": {"Ge": 1.81, "Th": 5.44}, "method": "Learned potentials made this structure. NEP89 quenched the two films, and PET-MAD relaxed them, and then, with every mass set to 25 u, melted the middle of the stack at 5000 K, held it at 3200 K for 4.5 ps, cooled it to 1400 K in 9 ps and then to 100 K, and relaxed it. r²SCAN at 500 eV (PAW, Γ point, dipole correction) then relaxed it for up to 12 steps, towards 0.12 eV/Å. Atoms tagged 0 stayed where the potentials put them, and those tagged 2 moved as one body. The undoped stacks' and crystalline oxides' values were calculated beforehand in the DFT code, with the same PAW files. A threshold shift is the vacuum step of a blank, which is the same stack with a layer of HfO₂, less this stack's.", "check_against_measurements": "This method missed its check: for six elements, differences between mean shifts were 0.32 V off, where 0.25 was allowed and predicting no change gives 0.44. That supports a large change's direction, and not its size. The other quantities are unchecked. No measured shift was compared for Ge. No measured shift was compared for Th.", "limits": "There is no silicon channel, gate metal or fixed charge, and the layer was put at the interface by hand. The potentials have no explicit long-range electrostatics. PET-MAD's energies favour large dipoles more than r²SCAN's do, so it probably exaggerates differences between layers. The slab's free faces can set its gap. The melt's height is fixed by an assumed volume for each oxide, which the added thickness mostly repeats.", "note": "This is one small glass. Its step scatters from glass to glass by 0.6 to 1.2 V, depending on the layer, so only the mean of many is a prediction. A state's shares are as the DFT code divides it among the atoms, and another division would give other shares.", "zero_of_the_shifts": "The blank only adds HfO₂ to HfO₂, which should shift nothing, yet its vacuum step lies 0.26 ± 0.05 V from that of the stack with no layer, for an unknown cause. So the zero of these shifts is unsure by about that much, and those from the blank were mostly more negative than the measured ones.", "threshold_shift_of_all_cells_V": {"mean": -0.305, "standard_error": 0.062, "cells": 126, "mean_from_the_stack_with_no_layer": -0.036}, "r2SCAN": {"vacuum_step_hafnia_less_silica_eV": -0.908, "slab_gap_eV": 4.079, "highest_filled_state_shares": {"Si": 0.01, "O": 0.93, "Hf": 0.02, "Ge": 0.0, "Th": 0.03}, "lowest_empty_state_shares": {"Si": 0.0, "O": 0.41, "Hf": 0.58, "Ge": 0.0, "Th": 0.01}, "threshold_shift_V": -0.875, "largest_force_left_eV_per_angstrom": 0.342, "dopants": {"Ge": {"effective_coordination_number": 3.99, "oxygen_bond_angstrom": 1.753, "share_of_its_oxygens_on_Si": 0.38, "share_of_its_oxygens_on_Hf": 0.38}, "Th": {"effective_coordination_number": 5.25, "oxygen_bond_angstrom": 2.324, "share_of_its_oxygens_on_Si": 0.33, "share_of_its_oxygens_on_Hf": 0.52}}, "Si_O_Si_bridges": 40, "oxygens_on_one_Si": 15, "O_O_bonds": 0}, "structure_from_the_learned_potentials": {"cell_angstrom": [10.5, 10.5, 30.0], "elements": "Si Si Si O O Si O Si O O O O O Si O Si O Si O O O Si O O Si O O O O O Si Si Si O Si Si O Si O O O O Si O Si O O O O O Si Si O O O Si Si O O O Si O O Si O O O O O O O O O O Hf O Hf Hf Hf O O Hf O O O O O O Hf Hf O Hf Hf O O Hf Hf O O Hf Hf Hf O O O Hf O Hf O Hf Hf O O O O O Hf O O Hf O O O O O O O O O O Hf O O O O O Hf O O Hf O O O Hf O Ge O O O O O O O O O O Th O O Th Th O O Ge Th O Th Th", "tags": "011111111000010101011101111100100011001111100111110000000001000010010111211122221121122112212122121221212111221211121122111121211211222121222221111111111111111111111111", "positions_angstrom": [[6.223, 4.49, 6.809], [6.398, 4.006, 9.929], [9.088, 2.505, 11.72], [7.949, 3.345, 12.501], [0.871, 1.942, 15.465], [0.782, 5.717, 11.207], [1.005, 4.842, 9.779], [8.14, 6.026, 11.508], [9.75, 5.736, 11.678], [4.187, 0.811, 6.158], [7.568, 8.087, 6.26], [6.368, 3.982, 8.337], [7.666, 4.291, 6.061], [0.39, 9.409, 13.526], [9.73, 7.758, 7.741], [4.994, 1.391, 12.3], [4.166, 2.169, 8.352], [7.484, 10.427, 12.153], [9.373, 4.705, 7.995], [8.695, 0.867, 11.567], [4.077, 0.288, 13.052], [2.633, 0.156, 12.321], [4.89, 8.663, 6.613], [3.811, 9.62, 16.248], [3.293, 5.257, 15.913], [4.93, 4.319, 10.481], [4.667, 5.224, 15.058], [6.896, 2.418, 10.099], [3.679, 10.112, 8.452], [10.27, 10.38, 7.469], [7.279, 1.549, 8.772], [9.988, 9.17, 8.483], [6.169, 7.696, 7.069], [6.127, 0.39, 8.634], [7.401, 8.562, 9.832], [1.147, 7.45, 15.83], [9.416, 6.224, 5.712], [9.2, 7.764, 6.206], [9.674, 3.13, 10.298], [2.18, 1.55, 11.676], [10.356, 2.435, 12.774], [0.182, 9.118, 11.91], [1.272, 8.72, 10.709], [8.571, 9.499, 9.16], [10.389, 3.931, 9.008], [1.787, 10.245, 13.649], [8.361, 1.83, 7.758], [7.512, 5.039, 10.395], [1.413, 7.136, 10.805], [7.609, 9.388, 13.415], [9.216, 4.729, 6.365], [3.746, 9.859, 6.832], [6.428, 7.874, 8.692], [5.076, 3.48, 6.203], [2.205, 9.547, 6.291], [0.645, 10.102, 6.135], [0.906, 2.618, 6.466], [0.977, 9.071, 9.103], [0.717, 1.18, 5.664], [8.843, 2.639, 15.204], [3.995, 2.358, 6.732], [5.842, 6.102, 6.771], [2.51, 2.918, 6.34], [4.596, 0.791, 9.115], [4.571, 1.156, 10.686], [0.59, 2.769, 8.086], [10.373, 3.712, 5.789], [2.614, 9.478, 11.198], [10.183, 8.895, 5.44], [1.798, 4.977, 12.199], [6.479, 1.065, 12.687], [4.59, 2.882, 12.724], [9.856, 4.59, 22.737], [1.104, 8.693, 16.874], [9.964, 5.321, 19.961], [6.483, 6.89, 18.306], [1.107, 0.456, 23.03], [6.356, 8.364, 24.127], [2.852, 3.117, 24.13], [6.356, 9.838, 22.738], [1.096, 8.615, 20.577], [9.725, 1.406, 20.101], [6.355, 1.865, 22.545], [1.1, 0.926, 20.705], [2.841, 7.13, 18.9], [4.604, 1.821, 24.503], [1.105, 1.826, 24.503], [7.174, 1.485, 19.417], [7.655, 3.475, 19.054], [9.855, 3.119, 24.13], [2.857, 9.84, 22.744], [9.504, 8.639, 20.699], [6.352, 3.116, 24.129], [8.068, 5.662, 20.862], [1.105, 7.074, 24.503], [9.858, 8.368, 24.132], [4.831, 3.257, 17.907], [2.856, 1.868, 22.544], [9.277, 2.01, 18.075], [4.605, 0.454, 23.029], [4.603, 5.702, 23.023], [7.584, 0.863, 17.363], [6.358, 7.114, 22.541], [4.31, 6.017, 20.83], [8.101, 1.821, 24.501], [3.071, 1.264, 19.895], [3.404, 3.279, 19.628], [2.691, 5.137, 19.459], [8.106, 7.071, 24.496], [1.104, 5.707, 23.027], [6.42, 10.118, 20.229], [1.101, 4.268, 24.556], [1.684, 0.944, 18.109], [9.296, 3.358, 20.317], [9.768, 9.981, 19.131], [4.604, 4.262, 24.551], [1.179, 9.572, 18.618], [0.932, 4.562, 18.611], [9.861, 1.87, 22.546], [2.856, 8.366, 24.13], [3.074, 9.682, 19.354], [6.514, 0.596, 15.627], [7.534, 8.318, 20.492], [8.373, 0.114, 21.017], [8.104, 4.263, 24.552], [5.084, 8.382, 20.146], [9.858, 9.84, 22.743], [8.501, 9.599, 16.416], [0.593, 8.052, 14.383], [6.354, 4.588, 22.738], [3.101, 8.018, 20.638], [4.235, 2.804, 16.062], [4.607, 7.069, 24.496], [2.854, 7.117, 22.543], [9.866, 7.12, 22.544], [4.25, 1.372, 18.21], [8.104, 5.702, 23.025], [1.257, 5.673, 20.883], [2.852, 4.59, 22.741], [8.105, 0.452, 23.03], [4.607, 9.511, 24.554], [8.104, 9.512, 24.555], [1.108, 9.516, 24.56], [6.289, 6.559, 20.292], [8.122, 7.457, 10.741], [7.206, 9.562, 15.139], [6.759, 2.848, 17.287], [1.939, 4.379, 15.743], [6.4, 9.858, 18.241], [4.685, 0.517, 20.909], [3.721, 5.036, 17.553], [0.013, 6.366, 16.271], [6.766, 9.591, 10.938], [7.96, 5.375, 15.689], [6.447, 8.097, 15.803], [5.99, 4.45, 19.349], [6.741, 4.309, 14.244], [8.848, 4.917, 18.185], [7.322, 5.969, 12.882], [10.412, 3.946, 16.589], [2.977, 1.095, 16.085], [2.682, 6.844, 15.862], [9.686, 7.215, 19.24], [10.058, 1.711, 14.34], [8.354, 7.111, 17.046], [9.82, 10.467, 14.124], [3.016, 3.512, 11.162], [4.726, 8.26, 17.526]]}, "structure_after_r2SCAN": {"cell_angstrom": [10.5, 10.5, 30.0], "elements": "Si Si Si O O Si O Si O O O O O Si O Si O Si O O O Si O O Si O O O O O Si Si Si O Si Si O Si O O O O Si O Si O O O O O Si Si O O O Si Si O O O Si O O Si O O O O O O O O O O Hf O Hf Hf Hf O O Hf O O O O O O Hf Hf O Hf Hf O O Hf Hf O O Hf Hf Hf O O O Hf O Hf O Hf Hf O O O O O Hf O O Hf O O O O O O O O O O Hf O O O O O Hf O O Hf O O O Hf O Ge O O O O O O O O O O Th O O Th Th O O Ge Th O Th Th", "tags": "011111111000010101011101111100100011001111100111110000000001000010010111211122221121122112212122121221212111221211121122111121211211222121222221111111111111111111111111", "positions_angstrom": [[6.223, 4.49, 6.809], [6.475, 3.997, 9.928], [9.12, 2.464, 11.675], [7.983, 3.299, 12.432], [1.128, 1.836, 15.162], [0.849, 5.716, 11.161], [1.032, 4.835, 9.736], [8.188, 6.035, 11.466], [9.817, 5.801, 11.603], [4.187, 0.811, 6.158], [7.568, 8.087, 6.26], [6.368, 3.982, 8.337], [7.666, 4.291, 6.061], [0.517, 9.224, 13.346], [9.73, 7.758, 7.741], [5.051, 1.37, 12.266], [4.166, 2.169, 8.352], [7.518, 10.426, 12.019], [9.373, 4.705, 7.995], [8.734, 0.841, 11.434], [4.159, 0.236, 13.01], [2.719, 0.066, 12.248], [4.89, 8.663, 6.613], [3.712, 9.672, 16.107], [3.523, 5.233, 15.601], [5.018, 4.276, 10.527], [4.814, 5.341, 14.65], [6.954, 2.404, 10.06], [3.679, 10.112, 8.452], [10.27, 10.38, 7.469], [7.287, 1.54, 8.723], [9.988, 9.17, 8.483], [6.169, 7.696, 7.069], [6.127, 0.39, 8.634], [7.4, 8.558, 9.812], [1.299, 7.302, 15.53], [9.416, 6.224, 5.712], [9.2, 7.764, 6.206], [9.71, 3.118, 10.278], [2.227, 1.486, 11.689], [10.372, 2.359, 12.735], [0.258, 9.036, 11.745], [1.386, 8.658, 10.622], [8.571, 9.499, 9.16], [10.389, 3.931, 9.008], [1.913, 10.036, 13.537], [8.34, 1.81, 7.677], [7.609, 5.034, 10.327], [1.594, 7.078, 10.732], [7.703, 9.354, 13.218], [9.216, 4.729, 6.365], [3.746, 9.859, 6.832], [6.428, 7.874, 8.692], [5.076, 3.48, 6.203], [2.205, 9.547, 6.291], [0.645, 10.102, 6.135], [0.906, 2.618, 6.466], [0.977, 9.071, 9.103], [0.717, 1.18, 5.664], [8.947, 2.098, 15.224], [3.995, 2.358, 6.732], [5.842, 6.102, 6.771], [2.51, 2.918, 6.34], [4.596, 0.791, 9.115], [4.588, 1.178, 10.672], [0.59, 2.769, 8.086], [10.373, 3.712, 5.789], [2.732, 9.438, 11.078], [10.183, 8.895, 5.44], [1.809, 4.917, 12.166], [6.544, 1.068, 12.615], [4.565, 2.817, 12.729], [10.231, 4.62, 22.327], [1.09, 8.532, 16.544], [10.323, 5.335, 19.616], [6.773, 6.898, 17.955], [1.482, 0.486, 22.62], [6.731, 8.394, 23.717], [3.227, 3.147, 23.72], [6.731, 9.868, 22.328], [1.461, 8.669, 20.112], [10.135, 1.445, 19.735], [6.731, 1.895, 22.135], [1.499, 0.969, 20.345], [3.215, 7.164, 18.509], [4.979, 1.851, 24.092], [1.481, 1.856, 24.092], [7.526, 1.512, 18.969], [7.995, 3.515, 18.794], [10.231, 3.149, 23.72], [3.232, 9.87, 22.334], [9.88, 8.686, 20.258], [6.728, 3.146, 23.719], [8.405, 5.663, 20.47], [1.481, 7.104, 24.093], [10.234, 8.398, 23.721], [5.217, 3.338, 17.578], [3.231, 1.898, 22.134], [9.685, 2.111, 17.776], [4.981, 0.484, 22.619], [4.979, 5.732, 22.613], [7.931, 1.011, 16.9], [6.734, 7.144, 22.13], [4.651, 6.04, 20.435], [8.477, 1.851, 24.091], [3.429, 1.299, 19.493], [3.774, 3.32, 19.278], [3.049, 5.166, 19.101], [8.482, 7.101, 24.086], [1.48, 5.737, 22.617], [6.784, 10.156, 19.827], [1.477, 4.298, 24.146], [2.026, 1.009, 17.718], [9.655, 3.384, 20.009], [10.192, 10.039, 18.737], [4.979, 4.292, 24.141], [1.577, 9.613, 18.14], [1.275, 4.528, 18.277], [10.237, 1.9, 22.136], [3.232, 8.396, 23.719], [3.452, 9.728, 18.959], [6.512, 0.524, 15.398], [7.91, 8.361, 20.064], [8.748, 0.175, 20.604], [8.479, 4.293, 24.142], [5.426, 8.43, 19.819], [10.233, 9.87, 22.333], [8.676, 9.653, 16.109], [0.7, 7.801, 14.071], [6.73, 4.618, 22.327], [3.443, 8.062, 20.255], [4.842, 2.944, 15.649], [4.982, 7.099, 24.086], [3.23, 7.147, 22.133], [10.242, 7.15, 22.134], [4.558, 1.475, 17.754], [8.48, 5.732, 22.615], [1.63, 5.744, 20.495], [3.228, 4.62, 22.331], [8.481, 0.482, 22.62], [4.983, 9.541, 24.144], [8.48, 9.542, 24.145], [1.483, 9.546, 24.15], [6.632, 6.605, 19.92], [8.137, 7.473, 10.713], [7.33, 9.547, 14.926], [7.142, 2.994, 16.951], [2.317, 4.149, 15.496], [6.656, 9.894, 17.883], [5.057, 0.583, 20.495], [4.066, 5.065, 17.196], [0.256, 6.138, 15.957], [6.717, 9.607, 10.854], [8.212, 5.277, 15.46], [6.634, 8.054, 15.525], [6.318, 4.478, 19.034], [6.771, 4.247, 14.181], [9.181, 4.915, 17.881], [7.354, 5.944, 12.808], [10.691, 3.81, 16.343], [3.402, 1.259, 15.674], [2.826, 6.754, 15.529], [10.016, 7.206, 18.867], [10.225, 1.449, 14.223], [8.648, 7.03, 16.716], [9.947, 10.255, 13.931], [3.06, 3.471, 11.13], [5.033, 8.386, 17.222]]}, "run_times": ["melt and quench of 2 cells with the learned potential PET-MAD, 64 runs (168 atoms): 3,576 to 6,918 s each on 4 vCPUs (AMD EPYC, Intel Xeon).", "r²SCAN relaxation, 127 runs (168 atoms): 183 to 1,219 s each on 16 vCPUs (AMD EPYC, Intel Xeon).", "HSE06 single point, 4 runs (168 atoms): 518 to 1,259 s each on 16 vCPUs (AMD EPYC, Intel Xeon)."]}